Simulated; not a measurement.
{"formula": "BaGeTeO6", "space_group": "P312", "property": "piezoelectric response", "method": {"name": "r²SCAN, from the Berry phases and stresses of strained cells, the Born charges and the vibrations at Γ, at 0 K", "program": "dft", "known_error": "In our tests of r²SCAN on three crystals like wurtzite, d₃₃ was 2 to 20% from the measured one, and a soft crystal's coefficients, or those whose electrons' and atoms' parts largely cancel, can be much further off."}, "notes": ["The coefficients are the independent ones of one domain, in Voigt's notation, with x along a and y in the plane of a and b. e is for a held strain, and d for a free crystal. Both change sign in the inverted crystal.", "The values leave out spin–orbit coupling.", "The remaining notes are on the crystal's structure and ground state.", "The gap in r²SCAN is typically 20 to 30% too narrow, by our tests."], "caution": "Some of these results are doubtful; see the notes after them.", "structure": {"cell": {"a": 5.11, "c": 5.848}, "sites": [["Ba", "1a", 0, 0, 0], ["Ge", "1d", "1/3", "2/3", 0.5], ["Te", "1f", "2/3", "1/3", 0.5], ["O", "6l", 0.0039, 0.3885, 0.6856]], "relaxed_in": "r²SCAN", "starting_structure": "a calculated one, made by putting other elements into a structure from the Materials Project or the Crystallography Open Database and relaxing it with the learned potential PET-OMat"}, "values": {"largest_longitudinal_e_C_per_m2": 0.09, "largest_longitudinal_d_pC_per_N": 1.0, "largest_shear_d_pC_per_N": 3.0, "size_of_hydrostatic_d_pC_per_N": 0.0, "largest_longitudinal_g_mV_m_per_N": 10.9, "largest_thickness_coupling_k2_percent": 0.0, "largest_shear_thickness_coupling_k2_percent": 0.2, "largest_clamped_film_e31f_C_per_m2": 0.16, "largest_harvesting_figure_GPa": 0.27, "e_C_per_m2": {"e14": -0.06, "e22": -0.09}, "d_pC_per_N": {"d14": -2.6, "d22": -1.0}, "elastic_constants_GPa": {"C11": 233, "C12": 99.8, "C13": 54.1, "C33": 133, "C44": 38.4, "C15": -18.7}}, "ground_state": {"method": "r²SCAN", "program": "dft", "energy_above_hull_meV_per_atom": 0, "magnetic_order": "none"}, "notes_on_the_results": {"notes": ["The longitudinal e is largest in size along the lattice's [1 −1 0], at −0.09 C/m². Of that, +0.02 comes from the electrons with the atoms held, and −0.11 from the atoms' shifts, to which the vibration at 445 cm⁻¹ (93% O, by kinetic energy) gives −0.17.", "A plate's most nearly longitudinal thickness vibration has a coupling k² of under 0.1%, however the plate is cut. A shear thickness vibration's k² is up to 0.2%, with the normal along (x, y, z) = (−0.84, 0.00, 0.54). Its motion is along (x, y, z) = (0.00, 1.00, 0.00), with an e of 0.09 C/m² in size and a stiffness at zero field of 41.1 GPa. The static permittivity along that normal is 9.8.", "In a film that its substrate holds in the plane, the transverse coefficient e₃₁,f, which is the charge on its faces for a stretch in the plane, is up to 0.16 C/m² in size, with the film's normal along the lattice's [1 −1 0]. With that normal, e₃₁,f is +0.16 C/m² for a stretch along (x, y, z) = (0.45, 0.78, −0.44), against −0.01 for one across that. Of the +0.16, 0.00 comes from the electrons with the atoms held, and +0.16 from the atoms' shifts, to which the vibration at 445 cm⁻¹ (93% O, by kinetic energy) gives +0.44. The harvesting figure e₃₁,f²/ε is up to 0.27 GPa, with the normal along the lattice's [1 −1 0], where the film's relative permittivity is 10.6.", "In size, the largest longitudinal d is 1.0 pC/N, along the lattice's [1 −1 0]. The largest voltage coefficient g of a plate with electrodes on its faces, which is d over the free crystal's permittivity, both along its normal, is 10.9 mV m/N, along the lattice's [1 −1 0]. The largest shear coefficient of any cut is 3.0 pC/N in size, with the field along (x, y, z) = (0.94, 0.00, 0.33), and the shear in the plane normal to the field. The crystal isn't polar, so an equal pressure on all sides gives no polarisation.", "No total e here reaches 0.1 C/m², and two programs' values can differ by 0.02 C/m², so e and the figures that follow from it are rough."]}, "run_times": {"this_property": ["r²SCAN DFPT Γ-point phonons, permittivity and Born charges with their ground state (9 atoms, 81 k-points, further k-points of its own for the field's response): 20 s on 16 vCPUs (AMD EPYC).", "r²SCAN single point with Berry-phase polarisation, 5 runs (9 atoms, 5×5×5 k-mesh): 9 to 42 s each on 4 vCPUs, summing to 2.0 min.", "Together these used 13 vCPU-minutes."]}}